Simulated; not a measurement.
{"formula": "AgGaO2", "space_group": "Pna2_1", "property": "orbital make-up of the electronic states", "method": {"name": "r²SCAN, with Löwdin's projections of the states", "program": "our DFT code", "known_error": "In our tests on 61 crystals, our DFT code and VASP agreed within 0.05 eV on a centre and 1 point on a share nine times in ten, but another choice of orbitals often changes a share by 10 to 60% of itself, and typically moves a centre by 0.1 eV, or by 0.3 for an early metal's d and 0.7 for a metal's p."}, "notes": ["Our DFT code projects the states on free atoms' orbitals, made orthogonal by Löwdin's method, and our own script averages over energy, so counts and shares are approximate.", "A shell's centre is the mean energy of the middle 80% of its filled states, over all its element's atoms, and its marks are the means around their 10% and 90% points. Its count includes its share of the bonds, so a formally empty shell has one too.", "What a shell has below the lowest energy that is counted, as in the 2s bands of N, O and F, is left out, so its count can be short.", "Energies are from the valence-band top, and states are counted down to −12 eV, or −17 for Ga 4s. A shell may have gaps between its marks, so its centre is a mean and needn't be a level. Weight in a distant band can pull a mark far out, and the centre too.", "The shares of the highest filled and the lowest empty state are means over any states that are degenerate with them. Those within 0.3 eV can differ, since a flatter band nearby can outweigh that state.", "The remaining notes are on the crystal's structure and ground state.", "A real form can lie above another if it is made at high pressure or temperature. DFT can also misrank two forms, as r²SCAN puts rutile above anatase, and hcp Co above bcc.", "r²SCAN puts Cu's and Ag's filled d levels too high, so such a compound's gap is typically 0.8 to 1.5 eV too narrow, and can close."], "caution": "Some of these results are doubtful; see the notes after them.", "structure": {"cell": {"a": 5.532, "b": 7.162, "c": 5.502}, "sites": [["Ag", "4a", 0.0474, 0.1288, 0], ["Ga", "4a", 0.0622, 0.6243, 0.0039], ["O", "4a", 0.0396, 0.5815, 0.3334], ["O", "4a", 0.1177, 0.1672, 0.4269]], "relaxed_in": "r²SCAN", "starting_structure": "a measured one from the Crystallography Open Database"}, "values": {"filled_shells": {"Ag 4d": {"electrons_per_atom": 9.9, "centre_eV": -1.54, "lower_mark_eV": -3.3, "upper_mark_eV": -0.3}, "Ga 4s": {"electrons_per_atom": 0.5, "centre_eV": -6.3, "lower_mark_eV": -7.7, "upper_mark_eV": -4.0}, "Ga 4p": {"electrons_per_atom": 0.8, "centre_eV": -4.05, "lower_mark_eV": -5.6, "upper_mark_eV": -1.5}, "O 2p": {"electrons_per_atom": 5.0, "centre_eV": -3.06, "lower_mark_eV": -5.6, "upper_mark_eV": -0.5}}, "shares_within_0.3_eV_of_the_valence_band_top_percent": {"Ag 4d": 57, "O 2p": 39, "Ga 4p": 1, "the rest": 3}, "shares_within_0.3_eV_of_the_conduction_band_bottom_percent": {"Ga 4s": 13, "O 2p": 10, "Ag 4d": 6, "Ga 4p": 1, "the rest": 70}, "shares_of_the_highest_filled_state_percent": {"Ag 4d": 54, "O 2p": 43, "Ga 4p": 1, "the rest": 2}, "shares_of_the_lowest_empty_state_percent": {"Ga 4s": 15, "Ag 4d": 8, "O 2p": 3, "the rest": 74}}, "ground_state": {"method": "r²SCAN", "program": "our DFT code", "energy_above_hull_meV_per_atom": 89, "magnetic_order": "none"}, "notes_on_the_results": {"notes": ["The rest of the states lies in shells that aren't named, such as most elements' outer s, or in no orbital, as between the atoms. At the conduction-band bottom it is so large that the named shells are a poor description. Most metals' empty p shells aren't projected on, so their neighbours' counts and shares take in part of that weight.", "The remaining notes are on the crystal's structure and ground state.", "The crystal lies 89 meV per atom above another structure of this formula, one from the Materials Project in space group P6_3/mmc."]}, "run_times": {"this_property": ["Our DFT code, r²SCAN single point with density of states (16 atoms, 144 k-points, 800-point k-mesh for the density of states): 45 s on 16 vCPUs (AMD EPYC)."]}}